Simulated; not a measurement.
{"formula": "BaSnO3", "space_group": "Pm-3m", "property": "an insulator's quasiparticle gap, as photoemission measures it", "method": {"name": "G₀W₀, starting from the crystal as relaxed in r²SCAN", "program": "dft", "settings": {"start": "r²SCAN"}, "as_run": ["G₀W₀ from r²SCAN, by the DFT code, on the structure that r²SCAN relaxed in the DFT code, with the screening's full dependence on frequency and without spin–orbit coupling or phonons."], "by_quantity": ["band gap, least direct gap: G₀W₀ from r²SCAN"], "in_general": "One step of many-body perturbation theory corrects a starting functional's band edges for screened exchange and correlation. Excitons, phonons and spin–orbit coupling, which usually lower absorption edges, are left out. Started from r²SCAN it averaged 0.1 eV above 24 simple solids' measured gaps, and started from HSE06 0.3, scattering by 0.2. From r²SCAN, shallow filled d levels left gaps too narrow, by 1.4 eV in CuCl and 0.5 in ZnO, probably partly because our basis is incomplete. The DFT code calculates the quasiparticle levels. Our own scripts extrapolate them in plane waves and k-points, interpolate the corrections onto the crystal's denser bands, and for heavy atoms may estimate spin–orbit coupling from its effect in r²SCAN."}, "notes": ["G₀W₀ from r²SCAN, by the DFT code, on the structure that r²SCAN relaxed in the DFT code, with the screening's full dependence on frequency and without spin–orbit coupling or phonons."], "structure": {"cell": {"a": 4.131}, "sites": [["Ba", "1a", 0, 0, 0], ["Sn", "1b", 0.5, 0.5, 0.5], ["O", "3c", 0, 0.5, 0.5]], "relaxed_in": "r²SCAN", "starting_structure": "a measured one from the Crystallography Open Database"}, "values": {"band_gap_by_G₀W₀_from_r²SCAN_in_eV": 2.97, "least_direct_gap_by_G₀W₀_from_r²SCAN_in_eV": 3.43, "excess_of_the_least_direct_gap_over_the_band_gap_by_G₀W₀_from_r²SCAN_in_eV": 0.46}, "notes_on_the_results": {"notes": ["Band gap by G₀W₀: 2.97 eV, indirect, from R to Γ. The least direct gap is 3.43 eV, at Γ.", "In r²SCAN, G₀W₀'s two edge states lie 1.56 eV apart. With bare exact exchange in place of r²SCAN's exchange and correlation they would lie 10.9 eV apart, so screening takes back 7.9 eV. The quasiparticles' weights Z are 0.77 at the top and 0.84 at the bottom.", "Convergence: 128 k-points, with the screening and the empty bands cut off at 100 eV, give an unconverged 2.57 eV. Extrapolating the mesh, from 32 and 128 points, changes that by +0.03 eV. Extrapolating the basis, by runs with harder PAW files and cutoffs of up to 400 eV on a coarser mesh, and by a remainder that is fitted to higher cutoffs in small cells, changes it by +0.37 eV. The numerical error is about ±0.07 eV, mostly from the basis.", "Spin–orbit coupling changes r²SCAN's gap by under 0.02 eV."], "on_the_method": {"caveats": ["The numerical error is about ±0.07 eV, mostly from the basis."], "uncertainty_of_the_calculation": {"band gap": "0.07 eV"}}}, "run_times": {"this_calculation": ["G₀W₀@r²SCAN quasiparticle energies with their ground state, 6 runs (5 atoms): from 12 s (2×2×2 k-mesh, 181 bands, 100 eV screening cutoff) to 10 min (2×2×2 k-mesh, 1,306 bands, 400 eV screening cutoff) on 4 vCPUs (Intel Xeon), summing to 17 min.", "r²SCAN single point with band energies (5 atoms, 128 k-points, bands at 10 k-points): 2 s on 4 vCPUs (Intel Xeon).", "r²SCAN+SOC single point with band energies (5 atoms, 128 k-points, with a search for the band edges over many further k-points): 32 s on 4 vCPUs (Intel Xeon).", "Together these used 70 vCPU-minutes."]}}